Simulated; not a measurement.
{"formula": "CsZn2HP2O8", "space_group": "Cmce", "property": "lattice thermal conductivity", "of": {"temperature_K": 300}, "method": {"name": "harmonic phonons by finite displacements in r²SCAN", "program": "Our DFT code for the forces and phonopy 4.13 for the interpolation, with our own scripts for the force constants and sums", "known_error": "In our tests of r²SCAN, 11 of 136 crystals with a measured structure had an imaginary mode, and in 7 crystals whose lowest mode was at 20i to 73i cm⁻¹, VASP's lay within 9 cm⁻¹ of it."}, "notes": ["The remaining notes are on the crystal's structure and ground state.", "The gap in r²SCAN is typically 20 to 30% too narrow, by our tests."], "caution": "Some of these results are doubtful; see the notes after them.", "structure": {"cell": {"a": 6.572, "b": 15.94, "c": 7.806}, "sites": [["Cs", "4a", 0, 0, 0], ["Zn", "8e", 0.25, 0.2325, 0.25], ["H", "4b", 0.5, 0, 0], ["P", "8f", 0, 0.1426, 0.5416], ["O", "8f", 0, 0.0522, 0.611], ["O", "8f", 0, 0.203, 0.7016], ["O", "16g", 0.1946, 0.1585, 0.4397]], "relaxed_in": "r²SCAN", "starting_structure": "a calculated one from the Materials Project"}, "values": {"conductivity_W_per_m_K": null}, "ground_state": {"method": "r²SCAN", "program": "our DFT code", "energy_above_hull_meV_per_atom": 0, "magnetic_order": "none"}, "notes_on_the_results": {"notes": ["No conductivity was calculated, since the Boltzmann equation needs every phonon to be real.", "There are imaginary modes at 6 of the 6 wavevectors that were calculated. The lowest calculated mode is 471i cm⁻¹ at Γ. It has 64% of its kinetic energy on H, 21% on P and 12% on O. H moves furthest. So the crystal would distort at 0 K, unless zero-point motion prevents it. Heat can make such a structure stable, which harmonic phonons can't show."]}, "run_times": {"this_property": ["Our DFT code, r²SCAN single point (28 atoms, 48 k-points): 26 s on 4 vCPUs (AMD EPYC).", "Our DFT code, r²SCAN single point, 113 runs: from 11 s (28 atoms, 48 k-points) to 39 s (56 atoms, 24 k-points) on 16 vCPUs, summing to 42 min.", "Our DFT code, r²SCAN DFPT permittivity and Born charges with their ground state (28 atoms, 24 k-points, further k-points of its own for the field's response): 30 s on 16 vCPUs (Intel Xeon).", "phonopy, phonon spectrum and thermal properties from given force constants (28 atoms): 7 s on 4 vCPUs (AMD EPYC).", "phonopy, phonon density of states from given force constants (28 atoms): 3 s on 4 vCPUs (AMD EPYC).", "Together these used 11 vCPU-hours."]}}